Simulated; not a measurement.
{"material": "P6₃/m Si₃N₄(0001) on Fm-3m Cu(111)", "what": "A dielectric film's permittivity, and the inverse capacitance of its ideal interface, calculated in r²SCAN+rVV10", "check_against_measurements": "The interface capacitance from this method failed its check against measurements, so it is only an ideal, abrupt interface's and shouldn't be taken for a real device's. On six measured capacitors it did worse than guessing, being about 60 m²/F too low for two of amorphous Al₂O₃, for which sapphire stood in, and from 7 too low to 9 too high for the others. The permittivities were far better than guessing, but also missed the bars that were set beforehand: the static one through a few crystals with soft modes, and the electronic one narrowly.", "cell": {"method": "Both lattices are from r²SCAN+rVV10 in VASP, and the electrode is strained to fit the film. This is the pair's smallest fit, whose faces needn't be those that would grow. The learned potential PET-MAD, with D3's dispersion, relaxed 32 placings and chose the endings and how the two lie. r²SCAN+rVV10 in our DFT code then relaxed the stack to 0.01 eV/Å, within any symmetry that it nearly had, and with the electrode's last 3 Å held where that potential left it. The DFT runs have no spin. It wasn't searched for unstable modes, and nothing tests whether the two would react.", "film": {"bulk_lattice_lengths_A": [7.597, 7.597, 2.903], "atoms": 105, "thickness_between_outer_atoms_A": 20.6, "plane_at_the_interface_before_relaxing": "3 Si and 4 N"}, "electrode": {"bulk_lattice_lengths_A": [3.569, 3.569, 3.569], "atoms": 45, "thickness_between_outer_atoms_A": 8.4, "plane_at_the_interface_before_relaxing": "9 Cu", "strain_in_the_plane": "+0.3% and +0.3%"}, "shortest_distance_across": "2.01 Å, from the electrode's Cu to the film's N"}, "with_frozen_ions": {"method": "r²SCAN+rVV10, with electrons and then holes drawn in by a charged sheet over the film. The ions are frozen.", "program": "our DFT code", "no_value": "The gate changed the filling of the film's own levels by more than our limit, which is 2% of the added carriers, with both electrons and holes. That says nothing of a real stack's leakage, since this functional's gaps are too narrow and the levels may belong to the film's cut faces."}, "bulk_crystal": {"method": "The dielectric response of the film's bulk crystal in r²SCAN+rVV10, along the film's normal, at 0 K and in a fixed cell", "program": "our DFT code", "known_error": "Against measurements, the electronic value was 5% too high on average (41 crystals). The static one was a median of 5% off (43), but up to 60% too high where a mode is soft, and over three times too high in rutile.", "pressure_at_this_lattice_GPa": 0.1, "static_permittivity": 7.77, "electronic_permittivity": 4.09}, "structure": {"about": "As relaxed above. The first 105 atoms are the film's.", "cell_in_the_plane_A": [[7.597, 0.0], [-3.799, 6.579]], "symbols": "Si Si Si N N N N Si Si Si N N N N Si Si Si N N N N Si Si Si N N N N Si Si Si N N N N Si Si Si N N N N Si Si Si N N N N Si Si Si N N N N Si Si Si N N N N Si Si Si N N N N Si Si Si N N N N Si Si Si N N N N Si Si Si N N N N Si Si Si N N N N Si Si Si N N N N Cu Cu Cu Cu Cu Cu Cu Cu Cu Cu Cu Cu Cu Cu Cu Cu Cu Cu Cu Cu Cu Cu Cu Cu Cu Cu Cu Cu Cu Cu Cu Cu Cu Cu Cu Cu Cu Cu Cu Cu Cu Cu Cu Cu Cu", "positions_A": "0.02 2.73 36.15; -1.47 5.22 36.15; 1.43 5.27 36.15; 0.00 4.41 36.62; 1.40 1.95 36.40; 4.76 4.42 36.40; 5.22 0.27 36.40; 3.98 3.93 35.00; 5.19 1.20 35.00; 2.22 1.51 35.00; 3.79 2.21 34.96; 2.35 4.58 34.90; -1.03 2.28 34.90; -1.33 6.36 34.90; -0.19 2.68 33.43; -1.41 5.43 33.43; 1.58 5.11 33.43; 0.00 4.41 33.48; 1.38 1.94 33.48; 4.76 4.44 33.48; 5.24 0.26 33.48; 4.00 3.93 32.02; 5.18 1.18 32.02; 2.21 1.53 32.02; 3.79 2.21 32.01; 2.41 4.63 31.99; -1.02 2.21 31.99; -1.40 6.38 31.99; -0.21 2.69 30.54; -1.39 5.44 30.54; 1.58 5.09 30.54; 0.00 4.41 30.55; 1.37 1.98 30.56; 4.81 4.42 30.56; 5.20 0.23 30.56; 4.00 3.93 29.10; 5.17 1.17 29.10; 2.20 1.54 29.10; 3.79 2.21 29.10; 2.42 4.63 29.10; -1.02 2.19 29.10; -1.41 6.39 29.10; -0.22 2.69 27.65; -1.38 5.45 27.65; 1.59 5.08 27.65; 0.00 4.41 27.65; 1.37 1.99 27.65; 4.81 4.42 27.65; 5.20 0.22 27.65; 4.01 3.93 26.20; 5.17 1.17 26.20; 2.20 1.54 26.20; 3.79 2.21 26.20; 2.42 4.63 26.19; -1.02 2.19 26.19; -1.41 6.39 26.19; -0.22 2.69 24.74; -1.38 5.45 24.74; 1.59 5.08 24.74; 0.00 4.41 24.74; 1.37 1.99 24.74; 4.81 4.42 24.74; 5.20 0.22 24.74; 4.01 3.93 23.29; 5.17 1.17 23.29; 2.20 1.54 23.29; 3.79 2.21 23.29; 2.42 4.63 23.29; -1.02 2.19 23.29; -1.41 6.39 23.29; -0.21 2.69 21.84; -1.39 5.44 21.84; 1.59 5.08 21.84; 0.00 4.41 21.84; 1.37 1.99 21.84; 4.81 4.42 21.84; 5.20 0.23 21.84; 4.00 3.93 20.38; 5.18 1.17 20.38; 2.20 1.53 20.38; 3.79 2.21 20.37; 2.42 4.63 20.39; -1.02 2.19 20.39; -1.41 6.39 20.39; -0.20 2.69 18.95; -1.39 5.44 18.95; 1.58 5.09 18.95; 0.00 4.41 18.92; 1.38 1.99 18.93; 4.81 4.42 18.93; 5.20 0.23 18.93; 4.01 3.93 17.45; 5.17 1.17 17.45; 2.20 1.54 17.45; 3.79 2.21 17.40; 2.43 4.62 17.51; -1.04 2.19 17.51; -1.40 6.40 17.51; -0.21 2.65 16.07; -1.42 5.46 16.07; 1.61 5.10 16.07; 0.00 4.41 16.08; 1.36 1.99 16.02; 4.82 4.43 16.02; 5.20 0.21 16.02; 5.06 0.02 6.00; 0.00 5.87 8.02; 1.27 5.13 10.05; 5.05 0.02 12.09; -0.11 5.93 14.06; -1.27 2.21 6.00; 5.06 1.48 8.02; 6.32 0.75 10.04; 6.29 2.18 12.08; 5.08 1.40 14.39; 0.00 4.41 6.00; -1.27 3.67 8.02; -0.01 2.94 10.05; 0.00 4.41 12.06; -1.28 3.56 14.06; 0.00 0.02 6.00; 2.53 5.87 8.02; 3.80 5.13 10.04; 0.00 0.02 12.04; 2.58 5.84 14.05; 1.26 2.21 6.00; 0.00 1.48 8.02; 1.26 0.76 10.04; 1.27 2.22 12.09; -0.06 1.45 14.05; 2.53 4.41 6.00; 1.26 3.67 8.02; 2.54 2.93 10.08; 2.57 4.39 12.08; 1.37 3.73 14.06; 2.53 0.02 6.00; -2.54 5.87 8.02; -1.27 5.15 10.05; 2.52 0.07 12.08; -2.54 5.93 14.05; 3.79 2.21 6.00; 2.53 1.48 8.02; 3.79 0.77 10.08; 3.79 2.21 12.32; 2.44 1.50 14.39; -2.54 4.41 6.00; 3.79 3.67 8.02; 5.05 2.93 10.08; -2.54 4.39 12.09; 3.86 3.74 14.39"}, "run_times": ["structure search with the learned potential PET-MAD and D3 (150 atoms): 536 s on 16 vCPUs (AMD EPYC).", "r²SCAN+rVV10 relaxation of the stack in our DFT code (150 atoms): 177 s on 16 vCPUs (AMD EPYC).", "r²SCAN+rVV10 gating of the stack with frozen ions in our DFT code, 2 runs (150 atoms): 335 to 376 s each on 16 vCPUs (AMD EPYC).", "r²SCAN+rVV10 dielectric response of the bulk crystal in our DFT code (14 atoms): 41 s on 16 vCPUs (AMD EPYC)."]}